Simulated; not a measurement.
{"formula": "Ca3MnN4", "space_group": "Pnma", "property": "plasma frequency and Fermi velocity", "method": {"name": "r²SCAN", "program": "The DFT code and BoltzTraP2 26.3.1", "known_error": "In our tests on 28 metals, its plasma frequencies missed the measured ones by 13% in the median and were mostly too high, most of all in the magnets Fe and FeSn, at 1.7 and 2.6 times the measured."}, "notes": ["BoltzTraP2 interpolated the bands from 588 irreducible k-points. The sums over the Fermi surface are at 300 K, without spin–orbit coupling. The plasma frequency is Drude's, unscreened. All electrons are taken to have one mean free path λ, which isn't calculated. Correlations that make electrons heavier are left out.", "These are the figures of the magnetic order that is given, and can change much with that order.", "The remaining notes are on the crystal's structure and ground state.", "r²SCAN can give a metal moments that are too large, or that the real one lacks, and can choose the wrong order."], "caution": "The crystal's structure or ground state is in some doubt; see the notes after the results.", "values": {"plasma_frequency_eV": 0.79, "rms_fermi_velocity_1e5_m_per_s": 1.13, "resistivity_times_mean_free_path_1e-16_ohm_m2": 97.4, "lowest_plasma_frequency_eV": 0.73, "highest_plasma_frequency_eV": 0.85, "resistivity_times_mean_free_path_along_best_axis_1e-16_ohm_m2": 92.6, "resistivity_times_mean_free_path_along_worst_axis_1e-16_ohm_m2": 101, "spin_polarisation_of_current_percent": 100}, "structure": {"cell": {"a": 7.02, "b": 8.268, "c": 7.37}, "sites": [["Ca", "4c", 0.1461, 0.25, 0.0547], ["Ca", "8d", 0.0572, 0.5436, 0.2825], ["Mn", "4c", 0.2154, 0.25, 0.509], ["N", "4c", 0.192, 0.25, 0.7449], ["N", "4c", 0.4921, 0.25, 0.0861], ["N", "8d", 0.1685, 0.5747, 0.953]], "relaxed_in": "r²SCAN", "starting_structure": "a calculated one from the Alexandria database"}, "ground_state": {"method": "r²SCAN", "program": "dft", "energy_above_hull_meV_per_atom": 31, "magnetic_order": "ferromagnetic"}, "notes_on_the_results": {"notes": ["The plasma frequency is 0.85 eV along a, 0.78 along c and 0.73 along b, with a root mean square of 0.79.", "The resistivity times λ is 92.6 × 10⁻¹⁶ Ω m² along a, 99.3 along c and 101 along b, with a harmonic mean of 97.4.", "The mean plasma frequency is 0.79 eV for the majority spin and 0.00 eV for the minority spin, which add in squares. In these sums the two spins have 0.25 and 0.00 states per eV and atom. With one relaxation time, the current's spin polarisation is 100%, in favour of the majority spin.", "The remaining notes are on the crystal's structure and ground state.", "Without a U, r²SCAN may turn an insulating nitride with moments into a metal: in our tests HSE06 opened a gap of over 0.3 eV in 12 of 40 such metals."]}, "run_times": {"this_property": ["r²SCAN single point with band energies, 8 runs (32 atoms, 240 k-points, spin-polarised): from 55 s (bands at 45 k-points) to 2.0 min (bands at 320 k-points) on 16 vCPUs (AMD EPYC), summing to 13 min.", "BoltzTraP2, band interpolation and Boltzmann transport, 4 runs (32 atoms, 8 bands): from 2 s (225 irreducible k-points) to 3 s (588 irreducible k-points) on 4 vCPUs (AMD EPYC), summing to 11 s.", "Together these used 3.4 vCPU-hours."]}}